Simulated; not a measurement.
{"formula": "ScZrN2", "space_group": "R-3m", "property": "orbital make-up of the electronic states", "method": {"name": "r²SCAN, with Löwdin's projections of the states", "program": "our DFT code", "known_error": "In our tests on 61 crystals, our DFT code and VASP agreed within 0.05 eV on a centre and 1 point on a share nine times in ten, but another choice of orbitals often changes a share by 10 to 60% of itself, and typically moves a centre by 0.1 eV, or by 0.3 for an early metal's d and 0.7 for a metal's p."}, "notes": ["Our DFT code projects the states on free atoms' orbitals, made orthogonal by Löwdin's method, and our own script averages over energy, so counts and shares are approximate.", "A shell's centre is the mean energy of the middle 80% of its filled states, over all its element's atoms, and its marks are the means around their 10% and 90% points. Its count includes its share of the bonds, so a formally empty shell has one too.", "What a shell has below the lowest energy that is counted, as in the 2s bands of N, O and F, is left out, so its count can be short.", "Energies are from the Fermi level, and states are counted down to −12 eV. A shell may have gaps between its marks, so its centre is a mean and needn't be a level. Weight in a distant band can pull a mark far out, and the centre too.", "Densities of states are of both spins, and are converged to about 5%, except beside narrow peaks and in dips. Those at the Fermi level are averaged over about 0.1 eV, so beside a steep edge they take in its tail.", "The rest of the states lies in shells that aren't named, such as most elements' outer s, or in no orbital, as between the atoms. Most metals' empty p shells aren't projected on, so their neighbours' counts and shares take in part of that weight.", "The d shell of Sc is wide enough to take in part of the neighbours' states, so its weight in the filled states and at the Fermi level can be too high."], "structure": {"cell": {"a": 3.21, "c": 15.741}, "sites": [["Sc", "3a", 0, 0, 0], ["Zr", "3b", 0, 0, 0.5], ["N", "6c", 0, 0, 0.2501]], "relaxed_in": "r²SCAN", "starting_structure": "a calculated one from the Alexandria database"}, "values": {"filled_shells": {"Sc 3d": {"electrons_per_atom": 1.5, "centre_eV": -4.01, "lower_mark_eV": -6.0, "upper_mark_eV": -0.7}, "Zr 4d": {"electrons_per_atom": 2.3, "centre_eV": -4.42, "lower_mark_eV": -6.3, "upper_mark_eV": -0.7}, "N 2p": {"electrons_per_atom": 4.2, "centre_eV": -4.71, "lower_mark_eV": -6.2, "upper_mark_eV": -3.4}}, "states_at_the_fermi_level_per_eV_per_atom": 0.24, "mean_states_per_eV_per_atom_in_ranges_from_the_fermi_level": {"−1.5 to 0 eV": 0.15, "−0.3 to 0 eV": 0.22, "0 to 0.3 eV": 0.25, "0 to 1.5 eV": 0.33}, "shares_at_the_fermi_level_percent": {"Zr 4d": 50, "Sc 3d": 28, "N 2p": 18, "the rest": 3}, "states_at_the_fermi_level_per_eV_per_atom_of_its_element": {"Sc 3d": 0.28, "Zr 4d": 0.49, "N 2p": 0.089}}, "ground_state": {"method": "r²SCAN", "program": "our DFT code", "energy_above_hull_meV_per_atom": 11, "magnetic_order": "none"}, "notes_on_the_results": {"notes": ["Within 1.5 eV of the Fermi level the density of states, per eV and atom and averaged over about 0.1 eV, is highest (0.42) at +1.40 eV. Within 1.5 eV of the Fermi level it is lowest (0.070) at the lower end of that range.", "The remaining notes are on the crystal's structure and ground state.", "The crystal lies 11 meV per atom above another structure of this formula, one from OQMD in space group P4/mmm."]}, "run_times": {"this_property": ["Our DFT code, r²SCAN single point with density of states (4 atoms, 13×13×13 k-mesh, 24×24×24 k-mesh for the density of states): 9 s on 16 vCPUs (AMD EPYC)."]}}